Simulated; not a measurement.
{"formula": "Cu2In2O5", "space_group": "Pna2_1", "property": "altermagnetism and spin splitting", "method": {"name": "r²SCAN", "program": "dft", "known_error": "Its classing of a given order agreed with a second analysis for all 137 antiferromagnets in our tests, and r²SCAN overstated the largest splitting by 40% in the one metal that we set against photoemission (Yang et al., arXiv:2405.12575)."}, "notes": ["In the calculated order, spins are parallel out to 5.33 Å, and opposed in all of the Cu1–Cu2 pairs at 5.62 Å and in all at 5.75 Å. An element's sites are numbered as they come in the structure. The real crystal's pattern can be another.", "A mean splitting is over a k-mesh with points where symmetry allows no splitting, which in our tests made it typically 5% too low, and can hide most of a small one.", "The search can miss an order that alternates from cell to cell, which would be no altermagnet. In our tests on 166 altermagnets that such a search had put below all other sorts of order, a missed one cut that lead by over 25% in a quarter of them, and lay below the altermagnet in two.", "The remaining notes are on the crystal's structure and ground state.", "r²SCAN can choose the wrong magnetic order, or give one to a crystal that really has none."], "caution": "The crystal's structure or ground state is in some doubt; see the notes after the results.", "values": {"is_altermagnet": true, "largest_spin_moment_within_a_sphere_μB": 0.65, "wave_type": "d", "mean_splitting_in_the_top_1_eV_of_filled_states_eV": 0.003, "mean_splitting_in_the_bottom_1_eV_of_empty_states_eV": 0.005, "largest_splitting_in_those_filled_states_eV": 0.039, "is_clearly_below_other_sorts_of_order": true, "best_other_order_less_best_altermagnet_meV_per_magnetic_atom": 0.9}, "structure": {"cell": {"a": 10.576, "b": 3.296, "c": 12.301}, "sites": [["Cu", "4a", 0.0095, 0.1631, 0], ["Cu", "4a", 0.2401, 0.3466, 0.1062], ["In", "4a", 0.0384, 0.2907, 0.718], ["In", "4a", 0.2117, 0.2885, 0.3886], ["O", "4a", 0.071, 0.2115, 0.1503], ["O", "4a", 0.0776, 0.7755, 0.3593], ["O", "4a", 0.1244, 0.1893, 0.5528], ["O", "4a", 0.1723, 0.7911, 0.7467], ["O", "4a", 0.1787, 0.295, 0.9558]], "relaxed_in": "r²SCAN", "starting_structure": "a measured one from the Crystallography Open Database"}, "ground_state": {"method": "r²SCAN", "program": "dft", "energy_above_hull_meV_per_atom": 25, "magnetic_order": "antiferromagnetic"}, "notes_on_the_results": {"notes": ["It is an altermagnet, of d-wave type. No translation or inversion takes one spin's atoms to the other's, but a twofold screw rotation does. So the two spins' bands are split, with a sign that changes across two surfaces through Γ. Of the orders that were searched, the best that isn't an altermagnet lies 1.9 meV per Cu higher. Some planes of its magnetic atoms lie 4.8 Å apart, and with the spins reversed in every other period across those it would be no altermagnet. With no atom moved, that order lies 0.9 meV per Cu higher. The energy that is given for the best other order counts that one too.", "The splittings leave out spin–orbit coupling, and are between each band and the same band of the other spin at its k-point. The largest splitting found in the top 1 eV of the filled states is 0.039 eV, between −0.44 and −0.40 eV from the valence top, at a point near k = (0.17, 0.45, 0.25). Bands are paired in order of energy, which understates a splitting where they cross. Here k is in the reciprocal axes of the conventional cell.", "The remaining notes are on the crystal's structure and ground state.", "Without a U, the gap in r²SCAN of a compound with moments on an open d shell can be several times too narrow."]}, "run_times": {"this_property": ["r²SCAN single point, 2 runs (spin-polarised): 53 s (36 atoms, 32 k-points) and 3.1 min (72 atoms, 16 k-points) on 16 vCPUs."]}}